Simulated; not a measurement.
{"property": "core-level binding energies and their shifts (XPS)", "surface": "α-cristobalite SiO₂(101) with 4.9 single silanols per nm²", "species": "SiMe3(NMe2) ((dimethylamino)trimethylsilane), adsorbed whole. No atom of it is within bonding distance of the surface. It accepts 1 hydrogen bond.", "structure_from": "r²SCAN+rVV10 in our DFT code relaxed it, after a search with a learned potential. It's the lowest structure found in which the adsorbate stays whole, and its reactions, which may lead lower, weren't searched for. In that functional it lies at -1.02 eV from the clean slab and the free adsorbate.", "series": ["Core levels after adsorption of trimethylsilyl compounds, Me3SiX, on α-cristobalite SiO₂(101) with 4.9 single silanols per nm², changing the group X", "Core levels after adsorption of SiMe3(NMe2) on hydroxylated crystalline oxides, changing the oxide", "Core levels after adsorption of SiMe3(NMe2) on hydroxylated SiO₂, changing its form and face", "Core levels after adsorption of SiMe3(NMe2) on the metals, nitrides and oxides that meet in selective deposition, changing the surface", "Core levels after adsorption of SiMe3(NMe2) on α-cristobalite SiO₂(101), changing how the surface is ended"], "slab": "The slab was cut from the bulk crystal, with two sheets of tetrahedra. Its lowest layers are held at the bulk's places, and their cut bonds are capped with H. Its top was annealed with the learned potential PET-MAD-S 1.6, and r²SCAN+rVV10 then chose among several forms. Here its cell has 64 O, 33 Si, 31 H, 5 C and N in all, on 1.63 nm², which makes 0.61 of the added species per nm².", "definition": "A binding energy is the energy that takes one electron out of that atom's core shell, with the other electrons relaxed and the nuclei held, as in the main line of an X-ray photoelectron spectrum (XPS). It counts from the clean face's vacuum level, with the substrate's own lines held where they are on the clean face, as spectra are aligned in practice. A measured spectrum counts from the sample's Fermi level, and so lies several eV lower, so it's the distances between the lines here, the substrate's included, that compare with one. A shift is this line less the other, so that a positive one is a higher binding energy. Its initial-state part is the change in the depth of the shell's Kohn–Sham level without a hole, and its final-state part is the rest, which is negative where the hole is better screened. Satellites, multiplets and vibrations are left out.", "method": "Plane-wave PAW DFT in VASP 6.6.1, in r²SCAN, HSE06 and PBEsol, all on that one structure, with a cutoff of 450 eV, real-space projectors, Gaussian smearing of 0.05 eV, the Γ point, and the Coulomb kernel cut off across the vacuum. The PAW files are O, Si_GW, H, C and N_GW. Each energy is the difference of two self-consistent total energies, with and without the hole (ΔSCF). The hole is spherical and has no spin, and the rest of the core is frozen. The runs have no spin. The electron leaves the slab. Our own classical correction turns the thin slab, with a hole in every cell, into a thick solid with one hole. It treats the hole as a charge in a layered dielectric (after Komsa and Pasquarello, Phys. Rev. Lett. 110, 095505, 2013), whose permittivity is the slab's own answer to a field in r²SCAN. With a hole the bands' fillings are held, with few or no empty bands, so VASP's warnings of too few bands and of their order are expected. The energy is minimised until a step gains under 3 meV, or for at most 16 steps (twice, if those still gain over 30), in PBEsol from the ground state's orbitals, and then in each other functional from the last one's. That aims at the state which grows out of the ground state, though where the hole pulls an empty level down, electrons can drift into it. Charges are Bader's, from critic2, and count the hole's own. They're only a rough guide to a shift, since a hole makes its atom's basin swell, and the border between two atoms of one element moves easily. So a species' gain of Bader electrons overstates what the hole draws from the slab, most of all where its atom is bonded to the surface. A bond here is a distance within about 0.4 Å of the sum of two covalent radii.", "scale": "The calculation gives only differences, so each functional is made to match one measured line of each element, which no shift depends on: Si 2p3/2 at 107.1 eV in SiH4 gas (our estimate from the 107.3 eV that Ozaki et al., 2016 give for Si 2p, which we take for the doublet's centre); N 1s at 405.52 eV in NH3 gas (as given by Jana and Herbert, 2023); C 1s at 290.84 eV in CH4 gas (as given by Wang and Chong, 2025); O 1s at 539.9 eV in H2O gas (as given by Ozaki et al., 2016).", "known_errors": "Our lab check was on OH, water and small molecules on oxides, half of them on TiO₂. r²SCAN missed 14 measured shifts between two lines of one element in one sample by 0.30 eV on average, or 11% of their mean size (HSE06 by 0.31 eV and PBEsol by 0.29 eV), and by 1.1 at most, and had the right sign in 14 of the 14 of 0.2 eV or more. It missed 4 distances between lines of unlike elements by 0.34 eV on average, or 0.16% (HSE06 by 0.26 eV and PBEsol by 0.53 eV), and by 0.5 at most. That met our own marks. It had no case like this one, with such a species on this sort of substrate, so these values' errors may be larger. On the molecules by which we chose the PAW files, r²SCAN's shifts differed on average from those of all-electron PySCF, whose whole core relaxes, by 0.18 eV for Si (7%; 6 molecules; 0.11 eV in the final-state part alone), 0.04 eV for N (1%; 8 molecules; 0.02 eV in the final-state part alone), 0.05 eV for C (1%; 10 molecules; 0.03 eV in the final-state part alone) and 0.03 eV for O (2%; 8 molecules; 0.05 eV in the final-state part alone). In tests on a few insulators and semiconductors, a line moved by 0.03 eV on average and 0.16 at most with the holes twice as far apart, at the same coverage (21 holes, in PBEsol); by 0.03 eV on average and 0.10 at most with a thicker slab (9 holes, in PBEsol); by 0.01 eV on average and 0.08 at most with a finer k-mesh (15 holes, in PBEsol); by 0.03 eV on average and 0.13 at most with a cutoff of 600 eV and exact projectors (9 holes, in r²SCAN). Between our thin slabs of one compound, the distance of the substrate's own lines from each other varies by up to about 0.4 eV (0.7 in SrTiO₃). No shift of a surface species from a free molecule was checked against measurements, and such a one also has the error of the face's vacuum level. The lines are for this coverage, and include the field of the species in the other cells. In three PBEsol tests outside metals, a quarter of the coverage moved a line by 0.14 to 0.37 eV, or 14 to 27% of the species' change to the vacuum level. A line also depends on its structure: bonds 0.02 Å shorter moved one molecule's Hf 4f by 0.22 eV.", "substrate": {"about": "Its own lines are of a hole on one atom near the clean slab's middle, which is only 4 Å under its outermost atoms, moved by their initial-state shifts to the mean of that element's atoms there.", "binding_energy_eV": {"Si 2p3/2": {"r²SCAN": 108.64, "HSE06": 108.69, "PBEsol": 108.4}, "O 1s": {"r²SCAN": 537.97, "HSE06": 537.95, "PBEsol": 537.94}}, "electronic_permittivity_in_the_slab's_middle_in_r²SCAN": 2.2, "change_of_the_vacuum_level_from_the_clean_face's_in_r²SCAN_eV": -0.51}, "lines": [{"line": "Si 2p3/2", "atom": "Si1", "which_is": "Si in SiMe3(NMe2) (which has no bond to the surface), bonded to N and 3 C", "atoms_like_it_with_itself": 1, "bond_lengths_ang": {"N": [1.78], "C": [1.86, 1.86, 1.87]}, "height_over_the_clean_face's_outermost_heavy_atom_ang": 2.3, "binding_energy_eV": {"r²SCAN": 106.12, "HSE06": 106.14, "PBEsol": 106.08}, "shifts": [{"from": "the substrate's own line", "eV": {"r²SCAN": -2.52, "HSE06": -2.55, "PBEsol": -2.32}, "initial-state_part_in_r²SCAN_eV": -2.06, "final-state_part_in_r²SCAN_eV": -0.46}, {"from": "free SiMe3(NMe2)'s Si bonded to N and 3 C", "eV": {"r²SCAN": 0.26, "HSE06": 0.26, "PBEsol": 0.22}, "initial-state_part_in_r²SCAN_eV": 0.89, "final-state_part_in_r²SCAN_eV": -0.63}], "in_r²SCAN": {"bader_charge_without_and_with_the_hole_e": [2.85, 2.06], "species'_gain_of_bader_electrons_with_the_hole": 0.06, "correction_for_the_hole's_images_already_included_eV": 2.3}}, {"line": "N 1s", "atom": "N2", "which_is": "N in SiMe3(NMe2) (which has no bond to the surface), bonded to 2 C and Si", "atoms_like_it_with_itself": 1, "bond_lengths_ang": {"C": [1.47, 1.47], "Si": [1.78]}, "hydrogen_bonds": ["accepted from O, 1.56 Å from the H"], "height_over_the_clean_face's_outermost_heavy_atom_ang": 1.9, "binding_energy_eV": {"r²SCAN": 404.36, "HSE06": 404.39, "PBEsol": 404.49}, "shifts": [{"from": "free SiMe3(NMe2)'s N bonded to 2 C and Si", "eV": {"r²SCAN": 0.63, "HSE06": 0.63, "PBEsol": 0.61}, "initial-state_part_in_r²SCAN_eV": 1.37, "final-state_part_in_r²SCAN_eV": -0.74}], "in_r²SCAN": {"bader_charge_without_and_with_the_hole_e": [-1.5, -1.32], "species'_gain_of_bader_electrons_with_the_hole": 0.11, "correction_for_the_hole's_images_already_included_eV": 2.28}}, {"line": "C 1s", "atom": "C3", "which_is": "C in SiMe3(NMe2) (which has no bond to the surface), bonded to 3 H and Si", "atoms_like_it_with_itself": 3, "bond_lengths_ang": {"H": [1.09, 1.09, 1.09], "Si": [1.86]}, "height_over_the_clean_face's_outermost_heavy_atom_ang": 1.9, "binding_energy_eV": {"r²SCAN": 289.68, "HSE06": 289.69, "PBEsol": 289.68}, "shifts": [{"from": "free SiMe3(NMe2)'s C bonded to 3 H and Si (the one at 289.62 eV in r²SCAN, 1.88 Å from its heavy neighbour)", "eV": {"r²SCAN": 0.06, "HSE06": 0.05, "PBEsol": 0.0}, "initial-state_part_in_r²SCAN_eV": 0.71, "final-state_part_in_r²SCAN_eV": -0.65}], "in_r²SCAN": {"bader_charge_without_and_with_the_hole_e": [-0.78, -1.42], "species'_gain_of_bader_electrons_with_the_hole": 0.04, "range_of_the_like_atoms'_initial-state_shifts_from_this_one_eV": [-0.06, 0.1], "correction_for_the_hole's_images_already_included_eV": 2.27}}, {"line": "C 1s", "atom": "C4", "which_is": "C in SiMe3(NMe2) (which has no bond to the surface), bonded to 3 H and N", "atoms_like_it_with_itself": 2, "bond_lengths_ang": {"H": [1.09, 1.09, 1.1], "N": [1.47]}, "height_over_the_clean_face's_outermost_heavy_atom_ang": 1.7, "binding_energy_eV": {"r²SCAN": 291.21, "HSE06": 291.22, "PBEsol": 291.14}, "shifts": [{"from": "free SiMe3(NMe2)'s C bonded to 3 H and N", "eV": {"r²SCAN": 0.05, "HSE06": 0.05, "PBEsol": 0.0}, "initial-state_part_in_r²SCAN_eV": 0.76, "final-state_part_in_r²SCAN_eV": -0.71}], "in_r²SCAN": {"bader_charge_without_and_with_the_hole_e": [0.36, -0.78], "species'_gain_of_bader_electrons_with_the_hole": 0.06, "range_of_the_like_atoms'_initial-state_shifts_from_this_one_eV": [0.0, 0.06], "correction_for_the_hole's_images_already_included_eV": 2.25}}], "agreement_of_the_functionals": {"shifts_whose_sign_they_agree_on": 3, "shifts_whose_sign_they_disagree_on": 0, "other_shifts_within_0.1_eV_of_zero_in_one_or_more": 2, "their_mean_span": "0.08 eV, or 12% of the shifts' mean size"}, "clean_face's_top_atoms'_binding_energies_in_r²SCAN_eV": ["Si bonded to 4 O, 1.4 Å deep: 108.74", "Si bonded to 4 O, 1.8 Å deep: 108.64", "Si bonded to 4 O, 2.3 Å deep: 108.73", "Si bonded to 4 O, 2.9 Å deep: 108.63"], "structure": {"about": "In Å, with z along the outward normal. The atoms with lines are numbered, and the rest of the species and the slab's nearest atoms follow.", "cell_ang": [[12.857, 0.0, 0.0], [-2.052, 12.692, 0.0], [0.0, 0.0, 23.0]], "atoms": ["Si1 0.00 0.00 0.00", "N2 1.71 0.26 -0.42", "C3 -0.90 1.58 -0.41", "C4 2.54 -0.94 -0.59", "C -0.63 -1.40 -1.05", "H -1.72 -1.45 -0.96", "H -0.40 -1.25 -2.11", "H -0.22 -2.37 -0.75", "C -0.16 -0.41 1.82", "H -1.21 -0.60 2.07", "H 0.18 0.42 2.45", "H 0.41 -1.30 2.08", "H -0.58 2.43 0.20", "H -1.97 1.45 -0.25", "H -0.75 1.85 -1.46", "C 2.42 1.27 0.36", "H 2.03 -1.67 -1.22", "H 2.79 -1.41 0.37", "H 3.48 -0.67 -1.09", "H 1.80 2.16 0.47", "H 3.34 1.56 -0.16", "H 2.69 0.91 1.36", "H 1.66 0.96 -1.81", "H -7.60 0.57 -2.23", "O 1.69 1.49 -2.71", "O -4.04 -1.68 -2.29", "H -3.78 -2.61 -2.23", "H -0.94 4.45 -2.28", "O 0.06 0.22 -4.45", "O -7.31 -1.79 -2.60", "O -1.28 2.41 -4.17", "O -2.43 0.06 -3.61", "O -7.55 1.53 -2.23", "O 1.27 -3.09 -3.60", "O -0.31 -4.83 -2.27", "O -1.31 -3.25 -4.06", "O 2.40 -0.71 -4.08", "O -1.85 4.50 -2.61", "H 1.64 3.65 -2.30", "Si 0.02 -4.11 -3.69", "Si -1.41 0.85 -4.59", "Si 2.31 -2.26 -4.53", "H -6.40 -1.79 -2.27", "Si 1.57 0.69 -4.09", "Si -3.71 -0.94 -3.70", "Si -2.09 3.81 -4.07"]}, "run_times": ["the ground state of a slab in VASP, in PBEsol and then r²SCAN and then HSE06, with its answer to a field (134 atoms): 1,136 s on 16 vCPUs (AMD EPYC).", "a core hole of a slab in VASP, in PBEsol and then r²SCAN and then HSE06, 4 runs (134 atoms): 669 to 1,367 s each on 16 vCPUs (AMD EPYC, Intel Xeon)."]}